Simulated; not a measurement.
{"formula": "BaRh2F12", "space_group": "P-1", "property": "magnetic ordering temperature, exchange couplings and magnons", "method": {"name": "r²SCAN+rVV10 fit to collinear orders' energies, with a classical Monte Carlo", "program": "The DFT code and UppASD 6.0.2", "known_error": "On insulators in our tests, it came within a quarter of the measured ordering temperature for 8 of 17, and was mostly too high."}, "notes": ["These values belong to the calculated collinear order, which may well not be the real one, and another order would have others.", "The couplings are from the energies of collinear orders, with the relaxed crystal held. 16 runs were made, in cells of up to 30 atoms. The k-meshes have 48 to 96 points.", "The magnons are from linear spin-wave theory without anisotropy.", "The Curie–Weiss temperature is much rougher than an ordering temperature, and can have the wrong sign where couplings compete.", "A coupling's neighbours are the number of such pairs that an atom of its first site has, on average.", "With the same couplings, quantum spins S would have mean-field and Curie–Weiss temperatures (S + 1)/S times as large as these classical ones.", "The remaining notes are on the crystal's structure and ground state.", "Without a U, the gap in r²SCAN+rVV10 of a compound with moments on an open d shell can be several times too narrow.", "r²SCAN+rVV10 can choose the wrong magnetic order, or give one to a crystal that really has none."], "caution": "The crystal's structure or ground state is in some doubt; see the notes after the results.", "structure": {"cell": {"a": 4.837, "b": 4.894, "c": 8.733, "alpha": 92.15, "beta": 101.95, "gamma": 97.28}, "sites": [["Ba", "1a", 0, 0, 0], ["Rh", "2i", 0.3125, 0.3946, 0.7238], ["F", "2i", 0.0444, 0.8254, 0.3061], ["F", "2i", 0.1541, 0.6783, 0.6216], ["F", "2i", 0.2242, 0.5344, 0.9108], ["F", "2i", 0.3326, 0.3762, 0.225], ["F", "2i", 0.3949, 0.2375, 0.5521], ["F", "2i", 0.4629, 0.1116, 0.8507]], "relaxed_in": "r²SCAN+rVV10", "starting_structure": "a calculated one from the Open Quantum Materials Database"}, "values": {"neel_temperature_K": 18, "mean_field_temperature_K": 33, "curie_weiss_temperature_K": 30, "model_keeps_the_order": true, "magnon_bandwidth_meV": 18, "fastest_magnon_speed_km_per_s": 0.89, "slowest_magnon_speed_km_per_s": 0.34, "mean_spins_with_what_they_induce_μB": {"Rh": 2.0}, "chief_couplings": [{"pair": "Rh–Rh", "distance_Å": 4.66, "neighbours": 1, "spins": "parallel", "J_meV": 3.67}, {"pair": "Rh–Rh", "distance_Å": 4.73, "neighbours": 1, "spins": "parallel", "J_meV": 0.22}, {"pair": "Rh–Rh", "distance_Å": 4.81, "neighbours": 1, "spins": "opposed", "J_meV": -0.41}, {"pair": "Rh–Rh", "distance_Å": 4.84, "neighbours": 2, "spins": "parallel", "J_meV": 1.62}, {"pair": "Rh–Rh", "distance_Å": 4.89, "neighbours": 2, "spins": "parallel", "J_meV": 1.02}, {"pair": "Rh–Rh", "distance_Å": 5.51, "neighbours": 1, "spins": "parallel", "J_meV": -0.88}, {"pair": "Rh–Rh", "distance_Å": 6.09, "neighbours": 1, "spins": "parallel", "J_meV": -0.17}]}, "ground_state": {"method": "r²SCAN+rVV10", "program": "dft", "energy_above_hull_meV_per_atom": 0, "magnetic_order": "antiferromagnetic", "kind_of_order_is_decided_in_this_method": false}, "notes_on_the_results": {"notes": ["They are fitted to E = −Σ J e·e over pairs of unit vectors, so a positive J favours parallel spins. There are 7 couplings, out to 6.1 Å, which take in those of longer bonds. The fit misses the energies by 0.03 meV per spin, where those energies span 9.2 meV per spin.", "All of one atom's couplings add up to: Rh +8.55 meV. In such a sum each counts as positive where it favours this order. In the model, parallel spins lie 0.41 meV per spin above this order, with the structure held.", "In the model this order is stable against every small turn, so no spiral, canting or other order lies lower.", "The remaining notes are on the crystal's structure and ground state.", "The crystal's relaxation began in space group P1 with 15 atoms in the primitive cell, and ended within 0.03 Å of the higher symmetry of space group P-1.", "The magnetic order is undecided, since the lowest states are too close to rank with confidence.", "The ground state leaves out spin–orbit coupling, which is strong on Rh, and can change or remove the moments, and with them the order and any gap."]}, "run_times": {"this_property": ["r²SCAN+rVV10 single point, 16 runs (spin-polarised): from 17 s (15 atoms, 96 k-points) to 50 s (30 atoms, 54 k-points) on 16 vCPUs (AMD EPYC), summing to 9.1 min.", "UppASD, classical Heisenberg Monte Carlo temperature scan with the model's ground state and spin waves (4 spins and 18 couplings per cell, supercells of some thousands of spins): 26 s on 16 vCPUs (AMD EPYC).", "Together these used 2.5 vCPU-hours."]}}